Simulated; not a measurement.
{"formula": "LiAc(SO4)2", "space_group": "P-3m1", "property": "refractive index and optical absorption", "method": {"name": "r²SCAN by independent particles, moved to HSE06's gap, without excitons, local fields, phonons or spin–orbit coupling", "program": "dft", "known_error": "In our tests on 54 crystals with direct gaps over 1.2 eV, it missed the refractive index measured below the gap by 3% on average, while Abbe numbers were about a quarter too high, and absorption near the edge was often only half the measured."}, "notes": ["The onsets share the error of HSE06's gap. In our tests on 19 crystals other than halides to which it gave over 6 eV, HSE06 missed the measured gap, mostly an edge of absorption, by 0.65 eV on average, and was usually too narrow.", "The remaining notes are on the crystal's structure and ground state.", "The gap in r²SCAN is typically 20 to 30% too narrow, by our tests."], "structure": {"cell": {"a": 5.154, "c": 6.995}, "sites": [["Li", "1a", 0, 0, 0], ["Ac", "1b", 0, 0, 0.5], ["S", "2d", "1/3", "2/3", 0.2621], ["O", "2d", "1/3", "2/3", 0.478], ["O", "6i", 0.1764, 0.8236, 0.1988]], "relaxed_in": "r²SCAN", "starting_structure": "a calculated one from the Alexandria database"}, "values": {"refractive_index_at_long_wavelengths": 1.64, "electronic_permittivity": 2.7, "refractive_index_at_589_nm": 1.65, "refractive_index_at_589_nm_by_polarisation": {"across c": 1.66, "along c": 1.65}, "birefringence_at_long_wavelengths": 0.013, "birefringence_at_589_nm": 0.014, "abbe_number": 77, "onset_of_direct_absorption_at_1_per_μm_eV": 8.1, "onset_above_band_gap_eV": 0.75, "onset_of_direct_absorption_at_10_per_μm_eV": 8.52, "direct_absorption_at_589_nm_per_μm": 0, "efficiency_of_an_ideal_solar_cell_0.5_μm_thick_by_direct_absorption_percent": 0.0}, "ground_state": {"method": "r²SCAN", "program": "dft", "energy_above_hull_meV_per_atom": 5, "magnetic_order": "none"}, "notes_on_the_results": {"notes": ["Every transition is moved up by 1.05 eV, which makes the least direct gap 7.35 eV, as in HSE06. That is also its band gap.", "The transition across r²SCAN's least direct gap, at Γ, is forbidden or nearly so: its Kane energy 2|p|²/m is under 0.01 eV. The first transition at that point whose mean Kane energy is 1 eV or more lies 0.79 eV higher.", "Direct absorption that is under 1 per μm, but can still matter in a thick piece, begins at the least direct gap of 7.35 eV.", "Some polarisation reaches 1 per μm at 8.09 eV, and at 8.65 eV all of them do, a spread of 0.56 eV. By axis, it is first reached at 8.09 eV across c and 8.65 eV along c.", "Up to 14 eV, the mean ε₂, smoothed by 0.1 eV, has peaks of 4.7 at 11.9 eV and 2.9 at 13.7 eV."]}, "run_times": {"this_property": ["HSE06 single point with band energies (12 atoms, 36 k-points, bands at 2 k-points): 16 s on 16 vCPUs (Intel Xeon).", "r²SCAN single point with independent-particle optics, 2 runs (12 atoms, 144 k-points): 30 s (1 k-point for the optics, 37 empty bands) and 16 min (50 empty bands, k·p interpolation between the k-points) on 4 vCPUs (Intel Xeon).", "Together these used 68 vCPU-minutes."]}}